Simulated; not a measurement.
{"formula": "Mo2Fe21B6", "space_group": "Fm-3m", "property": "magnetic moments under pressure", "method": {"name": "r²SCAN, from cells of slightly less and more volume with the shape and atoms relaxed, at 0 K", "program": "dft", "known_error": "In our tests of r²SCAN on three strongly magnetic metals, the net moment's fall with pressure was within 12% of the measured one in two of them, but three times too small in YFe₂, and in 29 crystals whose d ln m/d ln V was 1 or more, another meta-GGA found no magnetic order in half, and typically differed by a factor of two in the rest."}, "notes": ["The remaining notes are on the crystal's structure and ground state.", "r²SCAN puts the magnetic metals Cr, Fe and Co too low in energy beside many of their compounds, so one that has been made can seem unstable, most of all where that element is among its competing phases.", "r²SCAN can give a metal moments that are too large, or that the real one lacks, and can choose the wrong order."], "caution": "Some of these results are doubtful; see the notes after them.", "structure": {"cell": {"a": 10.661}, "sites": [["Mo", "8c", 0.25, 0.25, 0.25], ["Fe", "4a", 0, 0, 0], ["Fe", "32f", 0.3823, 0.3823, 0.3823], ["Fe", "48h", 0, 0.1719, 0.1719], ["B", "24e", 0.276, 0, 0]], "relaxed_in": "r²SCAN", "starting_structure": "a calculated one from the Alexandria database"}, "values": {"log_moment_slope_with_log_volume": 0.92, "hydrostatic_bulk_modulus_GPa": 215}, "ground_state": {"method": "r²SCAN", "program": "dft", "energy_above_hull_meV_per_atom": 64, "magnetic_order": "ferrimagnetic"}, "notes_on_the_results": {"notes": ["With 2% less and more volume (steps of 0.02 in ln V), and the shape and atoms relaxed, in the same magnetic order, the pressure changes by +4.49 and −4.11 GPa, which is a bulk modulus of 215 GPa.", "The integral of the spin density's size, which is 1.99 μB per atom, changes by −1.86% when squeezed and by +1.83% when stretched, so d ln m/d ln V is 0.92. The net moment changes by −0.563 and +0.533 μB per formula unit.", "Its elastic constants didn't settle whether the structure is mechanically stable, and these results are for it with its symmetry kept."]}, "run_times": {"this_property": ["r²SCAN relaxation in a fixed cell, 3 runs (29 atoms, 7×7×7 k-mesh, spin-polarised, 3 steps): 20 to 59 s each on 16 vCPUs, summing to 2.3 min."]}}